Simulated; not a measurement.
{"material": "amorphous Si₇₁Mg₂₉ oxynitride with 66% N", "nominal_atomic_percent": {"Mg": 12.69, "N": 37.12, "O": 19.13, "Si": 31.06}, "how_its_cells_were_made": "The learned potential PET-MAD-S 1.6 cooled 6 melts of about 100 atoms (starting temperature 3800 to 4000 K) at 84 to 87 K/ps, with its pressure corrected to DFT's, to 45% of their starting temperature, and then to 300 K in a few ps. VASP, in r²SCAN+rVV10 without spin, then relaxed each glass's atoms and volume at 0 K. Springs kept the hot anions from pairing. So fast a quench leaves more disorder than a real glass has, and the composition may really crystallise or unmix.", "cell": "Number 3 of 6. One cell's values scatter about the glass's.", "atoms_in_the_cell": {"Mg": 13, "N": 38, "O": 20, "Si": 32}, "structure": {"method": "A learned potential's quench, last relaxed in r²SCAN+rVV10 by our DFT code.", "cubic_cell_side_angstrom": 10.41, "positions_angstrom": {"Mg": [[3.75, 8.43, 0.21], [4.3, 0.4, 1.59], [4.18, 3.98, 4.21], [1.81, 6.78, 0.8], [4.44, 1.98, 6.21], [2.95, 8.37, 3.12], [7.07, 5.18, 3.24], [3.04, 7.26, 5.74], [9.62, 1.77, 2.66], [2.5, 0.64, 9.07], [7.52, 10.06, 7.2], [8.11, 0.52, 9.89], [0.24, 2.26, 10.24]], "N": [[4.88, 9.38, 3.21], [4.28, 5.58, 5.9], [1.61, 9.39, 7.92], [0.54, 5.79, 2.3], [0.08, 9.63, 5.39], [6.62, 3.85, 10.07], [0.7, 0.18, 10.24], [8.33, 4.86, 1.65], [6.18, 2.87, 5.2], [5.18, 3.87, 8.01], [3.77, 1.49, 4.28], [1.09, 1.13, 6.59], [7.77, 7.68, 9.53], [7.12, 5.58, 5.57], [0.07, 3.49, 6.94], [2.89, 3.3, 6.38], [6.5, 1.23, 8.75], [5.88, 6.49, 7.98], [0.04, 7.85, 9.09], [2.32, 0.81, 2.02], [5.77, 9.24, 7.96], [3.04, 9.4, 5.35], [1.85, 2.62, 8.97], [8.34, 2.01, 0.92], [7.77, 3.49, 7.49], [9.47, 3.83, 9.64], [7.94, 8.9, 3.92], [8.89, 7.69, 1.57], [5.63, 1.83, 1.56], [2.56, 3.61, 2.98], [8.43, 8.03, 6.69], [9.63, 6.87, 4.74], [9.14, 5.81, 7.6], [8.35, 0.96, 5.87], [7.51, 9.83, 1.31], [10.16, 10.19, 2.46], [5.31, 4.58, 2.3], [6.36, 7.16, 2.29]], "O": [[2.62, 7.4, 9.52], [0.76, 4.7, 4.64], [1.98, 7.04, 4.13], [3.05, 5.01, 8.55], [0.33, 3.01, 1.67], [5.07, 5.85, 10.4], [9.16, 10.19, 8.45], [5.7, 7.68, 5.11], [3.97, 3.29, 0.13], [3.98, 0.91, 7.74], [1.9, 4.74, 0.45], [5.69, 8.23, 0.03], [1.94, 8.72, 1.43], [7.6, 1.3, 3.36], [1.7, 6.83, 6.99], [3.65, 6.93, 1.78], [5.79, 0.28, 5.36], [8.7, 3.91, 4.92], [10.41, 2.1, 4.49], [4.14, 10.32, 10.04]], "Si": [[5.05, 6.14, 1.63], [5.12, 0.21, 8.65], [8.81, 9.24, 2.4], [8.61, 6.39, 6.08], [7.01, 1.36, 4.92], [0.65, 6.2, 4.05], [1.11, 10.16, 1.45], [5.33, 3.38, 1.03], [7.24, 8.08, 0.81], [6.52, 2.88, 8.51], [6.23, 8.33, 3.64], [9.18, 8.55, 5.15], [5.73, 6.4, 6.19], [7.33, 3.86, 5.9], [6.2, 7.94, 8.85], [9.0, 7.36, 8.37], [2.65, 1.95, 3.16], [7.12, 1.16, 1.78], [4.3, 10.3, 4.58], [1.61, 7.67, 8.31], [5.68, 5.15, 9.07], [10.02, 0.87, 5.67], [2.71, 3.88, 9.68], [3.76, 4.49, 7.14], [1.36, 4.19, 1.95], [0.17, 9.61, 8.96], [9.36, 6.12, 1.76], [1.65, 9.91, 6.25], [8.28, 3.68, 0.41], [10.25, 3.57, 5.28], [1.58, 2.66, 7.25], [9.29, 4.14, 8.03]]}}, "density": {"method": "The volume that VASP's r²SCAN+rVV10 gave after the learned potential's quench.", "known_error": "It was 4% from the measured density (root mean square) in 45 oxide glasses and dense films.", "g_per_cm3": 3.04}, "thermal_conductivity": {"method": "Calculated by the harmonic theory of Allen and Feldman, in r²SCAN+rVV10 without spin, by our plane-wave PAW DFT code. That relaxed the cell's atoms again at its volume, to 0.003 eV/Å, and found its force constants by perturbation theory, at 500 eV and Γ. They were interpolated to 4×4×4 wavevectors, with the long-ranged forces of the Born charges. A mode's diffusivity sums its couplings to the others by the heat flux, and we gave that sum's delta function a Gaussian's standard deviation of 1.6 meV, which is four spacings of the lower half of the modes. The modes have Bose–Einstein statistics, and the structure is frozen at every temperature. Anharmonicity, the long free paths of sound waves, any electrons' heat and a film's interfaces are left out.", "known_error": "It usually reads low, and it failed its check on films. For about 55 bulk oxide glasses at room temperature, it gave a median 0.8 of the measured value, and 0.65 to 1.1 for eight in ten. About a quarter of those were measured as diffusivities, which we multiplied by our own heat capacities. For 19 oxide and nitride films the median was 0.8 too, but that range was 0.5 to 1.6, and it predicted the changes between one laboratory's films no better than assuming none. In–Zn and In–Ga–Zn oxides read 0.45 to 0.75, and no oxide of Hf or Zr could be checked. Other temperatures are nearly unchecked, and the cold values can be much lower still, as Si₃N₄'s was at 100 K.", "cautions": ["Some of these results are doubtful; see the notes after them."], "at_300_k_w_per_m_k": 1.31, "along_x_y_and_z_at_300_k_w_per_m_k": [1.33, 1.41, 1.2], "by_temperature_w_per_m_k": {"100 K": 0.522, "150 K": 0.816, "200 K": 1.03, "250 K": 1.19, "300 K": 1.31, "400 K": 1.47, "500 K": 1.57, "600 K": 1.63}, "notes_on_the_results": {"cautions": ["In this cell, halving or doubling the Gaussian changes the value at 100 K by 15%."]}}, "dielectric_response": {"method": "Perturbation theory in r²SCAN+rVV10 by our DFT code, on a shifted 2×2×2 mesh, with the ions' part from the harmonic modes at Γ. One soft mode can dominate that part in a cell.", "known_error": "These weren't themselves checked against measurements. In 356 oxide cells both constants were a median 2% above those of a method in VASP, whose static constant erred by about 25% against measured oxides. That one was 1.6 to 1.8 times too high for five of nine films with much La or Zr, and only 0.4 to 0.6 of the four highest measured constants, those of Nb₂O₅, SrTa₂O₆, LaLuO₃ and a bismuth borate.", "electronic_dielectric_constant": 3.67, "static_dielectric_constant": 8.98, "mean_born_charges_e": {"Mg": 2.12, "N": -2.36, "O": -1.99, "Si": 3.18}}, "run_times": ["r²SCAN+rVV10 relaxation, perturbation theory with a field and Allen–Feldman sums in our DFT code (103 atoms): 408 s on 16 vCPUs (AMD EPYC)."]}